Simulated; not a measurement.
{"formula": "K3Fe2(PO4)3", "space_group": "C2/c", "property": "band gap", "method": {"name": "HSE06, without phonons or spin–orbit coupling", "program": "dft", "known_error": "In our tests on 44 magnetic insulators of 3d metals, HSE06 missed the measured gap, mostly an edge of absorption, by 0.7 eV on average, and was usually too wide."}, "notes": ["Excitations within a partly filled d shell can absorb light far below this gap.", "Coordinates of k are in the reciprocal axes of the conventional cell.", "The remaining notes are on the crystal's structure and ground state.", "r²SCAN+U can choose the wrong magnetic order, or give one to a crystal that really has none."], "values": {"band_gap_eV": 3.82, "gap_type": "direct", "valence_top_at": "zone-boundary point k = (0.5, 0.5, 0)", "conduction_bottom_at": "zone-boundary point k = (0.5, 0.5, 0)", "least_direct_gap_eV": 3.82, "sizes_of_the_largest_moments_within_atomic_spheres_μB": {"Fe": 4.04}}, "structure": {"cell": {"a": 16.321, "b": 9.472, "c": 16.752, "beta": 118.59}, "sites": [["K", "4c", 0.25, 0.25, 0], ["K", "4e", 0, 0.2268, 0.25], ["K", "8f", 0.078, 0.1083, 0.6807], ["K", "8f", 0.2065, 0.3644, 0.5822], ["Fe", "8f", 0.0317, 0.2567, 0.0333], ["Fe", "8f", 0.1792, 0.4868, 0.8247], ["P", "8f", 0.0143, 0.4746, 0.8776], ["P", "8f", 0.1259, 0.0251, 0.4812], ["P", "8f", 0.194, 0.2732, 0.1898], ["O", "8f", 0.023, 0.3605, 0.5832], ["O", "8f", 0.0426, 0.3873, 0.4322], ["O", "8f", 0.0638, 0.4848, 0.2167], ["O", "8f", 0.0744, 0.1285, 0.5132], ["O", "8f", 0.0964, 0.1274, 0.9877], ["O", "8f", 0.1009, 0.4137, 0.8759], ["O", "8f", 0.1113, 0.1751, 0.1703], ["O", "8f", 0.1098, 0.054, 0.3859], ["O", "8f", 0.1583, 0.3681, 0.105], ["O", "8f", 0.2198, 0.3122, 0.7994], ["O", "8f", 0.2305, 0.3555, 0.28], ["O", "8f", 0.2322, 0.0406, 0.5501]], "relaxed_in": "r²SCAN+U (U = 2.5 eV on Fe)", "starting_structure": "a calculated one from the Materials Project"}, "ground_state": {"method": "r²SCAN+U", "program": "dft", "energy_above_hull_meV_per_atom": 0, "band_gap_eV": 2.64, "magnetic_order": "antiferromagnetic"}, "notes_on_the_results": {"notes": ["The conduction bands are as low at Γ, to within 0.01 eV."]}, "run_times": {"this_property": ["HSE06 single point with band energies (80 atoms, 3 k-points, bands at 5 k-points, spin-polarised): 3.2 min on 32 vCPUs (Intel Xeon)."]}}